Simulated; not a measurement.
{"formula": "PuTeO5", "space_group": "Pbcm", "property": "orbital make-up of the electronic states", "method": {"name": "r²SCAN+rVV10, with Löwdin's projections of the states", "program": "our DFT code", "known_error": "In our tests on 61 crystals, our DFT code and VASP agreed within 0.05 eV on a centre and 1 point on a share nine times in ten, but another choice of orbitals often changes a share by 10 to 60% of itself, and typically moves a centre by 0.1 eV, or by 0.3 for an early metal's d and 0.7 for a metal's p."}, "notes": ["Our DFT code projects the states on free atoms' orbitals, made orthogonal by Löwdin's method, and our own script averages over energy, so counts and shares are approximate.", "A shell's centre is the mean energy of the middle 80% of its filled states, over all its element's atoms, and its marks are the means around their 10% and 90% points. Its count includes its share of the bonds, so a formally empty shell has one too.", "What a shell has below the lowest energy that is counted, as in the 2s bands of N, O and F, is left out, so its count can be short.", "Energies are from the valence-band top, and states are counted down to −12 eV, or −17 for Te 5s. A shell may have gaps between its marks, so its centre is a mean and needn't be a level. Weight in a distant band can pull a mark far out, and the centre too.", "In reality the 5f states of Pu are much changed by spin–orbit coupling and by correlation, which are left out, so their figures are only a rough guide.", "The shares of the highest filled and the lowest empty state are means over any states that are degenerate with them. Those within 0.3 eV can differ, since a flatter band nearby can outweigh that state.", "The rest of the states lies in shells that aren't named, such as most elements' outer s, or in no orbital, as between the atoms. Most metals' empty p shells aren't projected on, so their neighbours' counts and shares take in part of that weight.", "The d shell of Pu is wide enough to take in part of the neighbours' states, so its weight in the filled states can be too high.", "These states are calculated without spin–orbit coupling, which would split Te 5p.", "The remaining notes are on the crystal's structure and ground state.", "A partly filled 5f shell has several states in r²SCAN, and a calculation can end in one that is up to 0.1 eV per atom above the lowest, with another gap and another ranking of the magnetic orders.", "r²SCAN puts the filled 5f levels of plutonium too high and the empty ones too low, so the real gap may be much wider than r²SCAN's, as it was by 1.5 to 2 eV in our tests of three dioxides.", "r²SCAN+rVV10 can choose the wrong magnetic order, or give one to a crystal that really has none."], "caution": "The crystal's structure or ground state is in some doubt; see the notes after the results.", "values": {"filled_shells": {"Pu 6d": {"electrons_per_atom": 1.5, "centre_eV": -3.86, "lower_mark_eV": -5.3, "upper_mark_eV": -2.4}, "Pu 5f": {"electrons_per_atom": 4.8, "centre_eV": -1.77, "lower_mark_eV": -3.5, "upper_mark_eV": -0.3}, "Te 5s": {"electrons_per_atom": 1.4, "centre_eV": -8.01, "lower_mark_eV": -10.4, "upper_mark_eV": -0.9}, "Te 5p": {"electrons_per_atom": 1.8, "centre_eV": -4.13, "lower_mark_eV": -6.2, "upper_mark_eV": -0.9}, "O 2p": {"electrons_per_atom": 4.6, "centre_eV": -2.83, "lower_mark_eV": -5.1, "upper_mark_eV": -0.8}}, "shares_within_0.3_eV_of_the_valence_band_top_percent": {"O 2p": 48, "Pu 5f": 41, "Te 5p": 4, "Te 5s": 4, "Pu 6d": 1, "the rest": 3}, "shares_within_0.3_eV_of_the_conduction_band_bottom_percent": {"Pu 5f": 91, "O 2p": 7, "Te 5p": 1, "the rest": 1}, "shares_of_the_highest_filled_state_percent": {"O 2p": 59, "Pu 5f": 23, "Te 5p": 7, "Te 5s": 6, "the rest": 4}, "shares_of_the_lowest_empty_state_percent": {"Pu 5f": 93, "O 2p": 4, "Te 5p": 2, "Pu 6d": 1, "the rest": 1}, "other_spins_edge_below_the_valence_band_top_eV": 0.18, "other_spins_edge_above_the_conduction_band_bottom_eV": 0.35, "top_and_bottom_have_opposite_spins": false}, "structure": {"cell": {"a": 5.292, "b": 10.077, "c": 7.802}, "sites": [["Pu", "4d", 0.0306, 0.0107, 0.25], ["Te", "4c", 0.3708, 0.25, 0], ["O", "4d", 0.2383, 0.6117, 0.25], ["O", "4d", 0.2662, 0.2173, 0.25], ["O", "4d", 0.3054, 0.9112, 0.25], ["O", "8e", 0.1555, 0.1001, 0.5197]], "relaxed_in": "r²SCAN+rVV10", "starting_structure": "a guess, made by putting other elements into another crystal's structure, and relaxing or resizing it with learned potentials"}, "ground_state": {"method": "r²SCAN+rVV10", "program": "our DFT code", "energy_above_hull_meV_per_atom": 42, "magnetic_order": "ferromagnetic"}, "notes_on_the_results": {"notes": ["The remaining notes are on the crystal's structure and ground state.", "The ground state's moments on plutonium are the spins alone, without the orbital moments that spin–orbit coupling brings. The real moments on plutonium, and their order, may be quite different, or they may vanish."]}, "run_times": {"this_property": ["Our DFT code, r²SCAN+rVV10 single point with density of states (28 atoms, 60 k-points, 462-point k-mesh for the density of states, spin-polarised): 5.1 min on 16 vCPUs (Intel Xeon)."]}}